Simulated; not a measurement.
{"formula": "YAl2", "space_group": "Fd-3m", "property": "surface energy and work function", "of": {"face": "(1 1 0)", "terminations": ["Al, with YAl at 1.39 Å beneath it as cut", "YAl, with Al at 1.39 Å beneath it as cut"]}, "method": {"name": "r²SCAN on a slab", "program": "dft", "known_error": "In our r²SCAN tests, work functions were 0.2 eV too low on average and up to 0.7 (37 faces of 16 crystals), and five elements' mean surface energies within 21% of measurement; compounds' are untested."}, "notes": ["The surface stress is rough: in our test on one face of a metal, it went from 0.8 to 1.9 N/m with the mesh and the thickness.", "The cut breaks 32.1 Y–Al (3.26 Å), 13.8 Al–Al (2.78 Å) and 4.6 Y–Y (3.40 Å) bonds per nm², for the two new faces together.", "The slab's two sides differ, so its energy and stress are their means, and any pair of numbers is in the order of the terminations.", "The slab is bare and stoichiometric. A learned potential (PET-OMat) chose its cut and starting positions, from which r²SCAN relaxed it, with its middle held. A reconstruction may have been missed, and no other thickness was tried."], "caution": "The crystal's structure or ground state is in some doubt; see the notes after the results.", "structure": {"origin_choice": 2, "cell": {"a": 7.855}, "sites": [["Y", "8a", 0.125, 0.125, 0.125], ["Al", "16d", 0.5, 0.5, 0.5]], "relaxed_in": "r²SCAN", "starting_structure": "a calculated one from the Materials Project", "slab": {"atoms": 30, "thickness_A": 13.9, "surface_cell": {"a": 5.55, "b": 7.85, "gamma": 90.0}}}, "values": {"mean_surface_energy_J_per_m2": 1.51, "work_function_eV": [4.38, 3.27], "mean_tensile_surface_stress_averaged_over_directions_N_per_m": 0.9, "outer_atoms_move_out_from_slab_middle_A": [{"Al": -0.15}, {"Y": -0.11, "Al": -0.08}]}, "ground_state": {"method": "r²SCAN", "program": "dft", "energy_above_hull_meV_per_atom": 0, "magnetic_order": "none"}, "notes_on_the_results": {"notes": ["Another cut of this face gives 1.42 J/m².", "The remaining notes are on the crystal's structure and ground state.", "Learned potentials relaxed some other structures of this formula and put them higher, and DFT didn't calculate them, so one may still be lower."]}, "run_times": {"this_property": ["The learned potential PET-OMat, first guess at the structure, which DFT may not use (6 atoms): 8 s on 4 vCPUs (AMD EPYC).", "The learned potential PET-OMat, screening and relaxations of candidate slabs, 3 runs (at most 112 atoms): from 28 s (1 face) to 2.0 min (7 faces) on 16 vCPUs, summing to 3.1 min.", "r²SCAN relaxation in a fixed cell, 2 runs (cell with vacuum, 4 steps): 36 s (18 atoms, 49 k-points) and 73 s (48 atoms, 25 k-points) on 4 vCPUs.", "r²SCAN relaxation in a fixed cell, 5 runs (cell with vacuum): from 21 s (24 atoms, 49 k-points, 4 steps) to 42 s (30 atoms, 35 k-points, 4 steps) on 16 vCPUs (AMD EPYC), summing to 2.8 min.", "r²SCAN single point, 6 runs: from 19 s (6 atoms, 1,500 k-points) to 65 s (18 atoms, 100 k-points, cell with vacuum) on 4 vCPUs, summing to 3.8 min.", "r²SCAN single point (36 atoms, 60 k-points, cell with vacuum): 4 s on one H100 GPU.", "r²SCAN single point, 6 runs: from 27 s (30 atoms, 70 k-points, cell with vacuum) to 60 s (48 atoms, 50 k-points, cell with vacuum) on 16 vCPUs (AMD EPYC), summing to 3.9 min.", "Together these used 3.0 vCPU-hours and 4 s of an H100.", "These runs were for 7 cuts of its faces together."]}}